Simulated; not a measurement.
{"formula": "SrIn4Se7", "space_group": "Pmn2_1", "property": "refractive index and optical absorption", "method": {"name": "r²SCAN+rVV10 by independent particles, moved to HSE06's gap, without excitons, local fields, phonons or spin–orbit coupling", "program": "dft", "known_error": "In our tests on 54 crystals with direct gaps over 1.2 eV, it missed the refractive index measured below the gap by 3% on average, while Abbe numbers were about a quarter too high, and absorption near the edge was often only half the measured."}, "notes": ["The onsets share the error of HSE06's gap. In our tests on 150 semiconductors to which it gave 1 to 4 eV, HSE06 missed the measured gap by 0.3 eV on average, and was up to about 1 eV too narrow in ionic ones.", "The remaining notes are on the crystal's structure and ground state.", "The gap in r²SCAN+rVV10 is typically 20 to 30% too narrow, by our tests."], "values": {"refractive_index_at_long_wavelengths": 2.51, "electronic_permittivity": 6.31, "refractive_index_at_589_nm": 2.79, "refractive_index_at_589_nm_by_polarisation": {"along a": 2.88, "along b": 2.81, "along c": 2.68}, "birefringence_at_long_wavelengths": 0.158, "birefringence_at_589_nm": 0.196, "abbe_number": null, "onset_of_direct_absorption_at_1_per_μm_eV": 2.27, "onset_above_band_gap_eV": 0.16, "onset_of_direct_absorption_at_10_per_μm_eV": 2.92, "direct_absorption_at_589_nm_per_μm": 0, "efficiency_of_an_ideal_solar_cell_0.5_μm_thick_by_direct_absorption_percent": 16.5}, "structure": {"cell": {"a": 16.389, "b": 6.832, "c": 6.509}, "sites": [["Sr", "2a", 0, 0.0889, 0], ["In", "4b", 0.1202, 0.65, 0.2747], ["In", "4b", 0.2501, 0.1706, 0.2809], ["Se", "2a", 0, 0.854, 0.4141], ["Se", "4b", 0.1072, 0.2887, 0.3776], ["Se", "4b", 0.1082, 0.7083, 0.8816], ["Se", "4b", 0.2368, 0.2042, 0.8764]], "relaxed_in": "r²SCAN+rVV10", "starting_structure": "a guess, made by putting other elements into a known structure and scaling its cell"}, "ground_state": {"method": "r²SCAN+rVV10", "program": "dft", "energy_above_hull_meV_per_atom": 67, "magnetic_order": "none"}, "notes_on_the_results": {"notes": ["Every transition is moved up by 0.45 eV, which makes the least direct gap 2.13 eV, as in HSE06. That is also its band gap, to within 0.02 eV.", "The transition across r²SCAN+rVV10's least direct gap, at Γ, is allowed: its Kane energy 2|p|²/m is 2.30 eV, as a mean over polarisations (0.00 along a, 4.7 along b and 2.2 along c). That is summed over the 2 transitions within about 0.03 eV of the lowest.", "Some polarisation reaches 1 per μm at 2.16 eV, and at 2.37 eV all of them do, a spread of 0.20 eV. By axis, it is first reached at 2.37 eV along a, 2.16 eV along b and 2.28 eV along c.", "Up to 9 eV, the mean ε₂, smoothed by 0.1 eV, has peaks of 6.9 at 4.0 eV and 9.5 at 5.2 eV.", "The mean index rises by 0.2747 from 656 to 486 nm, for an Abbe number of 6.5, which doesn't count, since the crystal absorbs at or near those wavelengths.", "Sunlight (AM1.5G) offers 12.3 mA/cm² above the band gap of 2.11 eV, of which a film 500 nm thick on a mirror, with no reflection at its front, absorbs 9.9. With only the radiative loss of a perfect absorber with that gap, a film's efficiency would be 16.5%."]}, "run_times": {"this_property": ["HSE06 single point with band energies (24 atoms, 18 k-points, bands at 5 k-points): 58 s on 32 vCPUs (Intel Xeon).", "r²SCAN+rVV10 single point with independent-particle optics (24 atoms, 24 k-points, 311 bands, k·p interpolation between the k-points): 10 min on 4 vCPUs (Intel Xeon).", "r²SCAN+rVV10 single point with independent-particle optics (24 atoms, 24 k-points, 1 k-point for the optics, 56 empty bands): 6.3 min on 4 vCPUs (Intel Xeon).", "Together these used 97 vCPU-minutes."]}}